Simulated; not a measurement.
{"formula": "BaB2C2", "space_group": "P4/mbm", "property": "relaxed structure and formation energy", "method": {"name": "r²SCAN", "program": "dft", "known_error": "On alloys and other crystals with few anions or none in our tests, it missed measured formation enthalpies by 0.05 eV per atom and volumes by 1.5% on average. Its competing phases and elements may have used one too. Put on one zero, their energies agreed within 0.13 meV per atom in nine of ten, but about one magnetic run in fifty ended in another state."}, "notes": ["A learned potential took the relaxation's first steps, and DFT finished it. No distortion of lower symmetry was looked for, except any that an order of spins or orbitals brings, so the crystal may be unstable against one.", "The hull is built from a list of measured and predicted phases of these elements, in the same method. Most of those were relaxed by a learned potential and then loosely by DFT, which in a few left the potential's cell as it was.", "The formation energy is relative to bcc Ba, α-rhombohedral B and graphite."], "caution": "Some of these results are doubtful; see the notes after them.", "structure": {"cell": {"a": 5.423, "c": 4.523}, "sites": [["Ba", "2a", 0, 0, 0], ["B", "4h", 0.1403, 0.6403, 0.5], ["C", "4h", 0.3427, 0.8427, 0.5]], "relaxed_in": "r²SCAN", "before_relaxation": {"source": "a calculated one from the Alexandria database", "space_group": "P4/mbm", "cell": {"a": 5.45, "c": 4.547}, "sites": [["Ba", "2a", 0, 0, 0], ["B", "4h", 0.1408, 0.6408, 0.5], ["C", "4h", 0.343, 0.843, 0.5]]}}, "values": {"formation_energy_eV_per_atom": -0.297, "energy_above_hull_meV_per_atom": 32, "cohesive_energy_eV_per_atom": 6.23, "band_gap_eV": 0.0, "states_at_fermi_level_per_eV_per_atom": 0.04, "unenhanced_sommerfeld_coefficient_mJ_per_K2_per_mol_of_atoms": 0.1, "density_g_per_cm3": 4.57, "volume_Å3_per_atom": 13.3, "magnetic_order": "none", "dimensions_of_bonding": 3, "is_polar": false, "nearest_neighbours_Å": {"B–C": 1.55, "Ba–C": 3.05}, "neighbours": {"Ba": "8 C at 3.05 Å", "B": "3 C (1 at 1.55 and 2 at 1.62 Å)", "C": "3 B (1 at 1.55 and 2 at 1.62 Å) and 4 Ba at 3.05 Å"}, "shortest_distances_of_other_pairs_Å": {"Ba–B": 3.08, "Ba–Ba": 3.83}, "lowest_mixture_of_other_formulas": [{"formula": "BaBC5", "space_group": "Amm2", "share_of_atoms": 0.56, "formation_energy_eV_per_atom": -0.253, "structure_is_from": "our own calculations"}, {"formula": "BaB6", "space_group": "Pm-3m", "share_of_atoms": 0.373, "formation_energy_eV_per_atom": -0.503, "structure_is_from": "the Materials Project"}, {"formula": "Ba", "share_of_atoms": 0.067}], "energy_above_that_mixture_meV_per_atom": 32}, "notes_on_the_results": {"notes": ["The states at the Fermi level are averaged over about 0.1 eV. Its bands overlap so little that this average may be what gives it most of them, so they and the Sommerfeld coefficient are only rough.", "Through its 8 C, Ba shares faces with 2 Ba, edges with 4 Ba and 8 B, and corners with 8 Ba and 8 B. Through its 3 C, B shares edges with 4 Ba and 1 B, and corners with 4 Ba and 4 B (B–C–B 138°).", "Another structure of this formula, one built by analogy with a form of CaB₂C₂, in space group I4/mcm, lies 3 meV per atom below the crystal, which counts as a tie, and has nearly the same volume.", "No moments survive from a start with parallel spins.", "It has no gap, as the valence and conduction bands overlap, by at least 0.11 eV.", "Its bands, in r²SCAN, touch or overlap only slightly, and that functional can close a real gap."]}, "run_times": {"relaxation_and_ground_state": ["The learned potential PET-MAD, first guess at the structure, which DFT may not use (10 atoms): 18 s on 4 vCPUs (AMD EPYC).", "r²SCAN single point, 4 runs (10 atoms): from 8 s (72 k-points, spin-polarised) to 13 s (250 k-points, spin-polarised, light settings) on 4 vCPUs (AMD EPYC), summing to 41 s.", "r²SCAN relaxation (10 atoms, 288 k-points, 6 steps): 15 s on 4 vCPUs (AMD EPYC).", "r²SCAN single point with band energies, 2 runs (10 atoms, 300 k-points): 9 s (bands at 156 k-points) and 11 s (bands at 523 k-points) on 16 vCPUs (AMD EPYC).", "r²SCAN single point with band energies, 2 runs (10 atoms, 300 k-points): 9 s (bands at 10 k-points) and 10 s (bands at 19 k-points) on 4 vCPUs (AMD EPYC).", "Together these used 12 vCPU-minutes."]}}